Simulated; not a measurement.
{"material": "amorphous B₀.₆Si₀.₄O₁.₇ on monolayer MoS₂", "family": "amorphous insulators on monolayer channels", "design": {"channel": "MoS2", "host": "B", "guest": "Si", "share": 0.4, "nitrogen": 0}, "what": "one periodic stack of amorphous B₀.₆Si₀.₄O₁.₇ and monolayer MoS₂, with two interfaces", "formula": "Mo12B30H8O89S24Si20", "method": "A stack is periodic, with one perfect trigonal prismatic sheet of 12 formula units between the two faces of a film of the insulator. The film was melted and quenched alone by the learned potential PET-MAD, with every mass set to 25 u, and four hydrogens on each face, which extra anions balance (two H₂O in an oxide). Restraints kept it within 21 Å, the anions apart, and each hydrogen on an anion near its face. That potential, with D3's dispersion, laid the sheet on the film and set the stack's height. Then r²SCAN+rVV10 relaxed its atoms for up to about eight steps at Γ, and r²SCAN at one other k-point lined up the sheet and the film's middle by the potentials at their atoms. The insulator's edges are medians over 6 cells of the glass alone, which PET-MAD quenched and r²SCAN relaxed. They are from PBE0 with 1/ε∞ of exact exchange, in one snapshot of PET-MAD's zero-point and 300 K vibrations. The sheet is cut from the 2H crystal, as r²SCAN+rVV10 relaxes that. Its edges are the free sheet's in HSE06, each moved as spin–orbit coupling moves r²SCAN's. The code is our DFT code, but for the crystal, the spin–orbit shifts and the glass's ε∞, which are VASP's. VASP is version 6.6.1, in our patched build r9 for the channel, and its unpatched build for the permittivity. Stacks and cells of the glass are tested by their structures, with limits of our own, and those that fail are left out of the means. A stack fails if its film flew apart in the melt, if its film is polarised, if it holds a molecule of N₂, or if it partly crystallised. A cell of the glass fails for either of the last two reasons, and also counts as partly crystallised if neighbouring cations' bond-order vectors q₆ overlap by over 0.5 on average. One with a bond between two anions is also run in r²SCAN on 2×2×2 k-points, and fails unless it has a gap of at least 0.5 eV there. Any that fail several tests are counted under only one. The method's own check against measurements was made without these tests. A film counts as polarised if its ions' formal charges, such as −2 for O, add up to a dipole of over 15 e Å, or if its potential varies by over 1 eV with depth. That potential is r²SCAN's at the atoms, less the bulk glass's, averaged over each of six layers 3 Å deep, and without the part that the two surfaces share in the median of this design's films.", "check_against_measurements": {"summary": "This method failed its check, against 20 barriers for holes by photoemission on MoS₂ and WS₂ of one or more layers. A change of insulator was 1.31 eV off (root mean square), where 0.5 was allowed and predicting no change gives 1.28. The values were 1.0 eV off, and the worst, one each of TiO₂ and ZnO, 2.5 eV. Three changes of channel on silica were 0.95 eV off, against 0.57. Six conduction edges by internal photoemission were from 0.4 eV too low to 1.4 eV too high. These figures are from before hydrogen was tethered to the anions in the melt. The channel's gap, which the barrier for electrons subtracts, is unchecked, as are the density, the permittivity and the bonds.", "properties": {}}, "caveats": ["A stack has a gap if r²SCAN gives it over 0.3 eV at its one k-point. The others are averaged in, and the mean is unsound if they are the majority.", "By our own rule, a cell is partly crystallised if its cations' strongest Bragg peak is over half a perfect crystal's. Glassy ones have 0.15 to 0.4 of it, and some lie between.", "The hybrid's gaps of these glasses can miss those of real films by about 2 eV either way. Silica's is 9.9 eV against a measured 8.9 (Afanas'ev and Stesmans, 2000).", "The quick quench leaves defects in some films, such as molecules of water, or silicon with under four anions."], "caution": "Some of these results are doubtful; see the notes after them.", "this_stack": {"electron_barrier_ev": 4.245, "hole_barrier_ev": 4.156, "r2scan_gap_at_one_k_point_ev": 2.125}, "mean_of_all_stacks": {"electron_barrier_ev": 3.651, "hole_barrier_ev": 4.749, "percent_with_a_gap": 100.0}, "stacks_in_the_mean": "10 of 16", "partly_crystallised": false, "strongest_bragg_peak_of_the_cations": 0.171, "closest_pair_across_without_hydrogen": {"atoms": "S–O", "angstrom": 3.03}, "hydrogens_on_no_anion": 0, "oxygens_with_two_or_more_hydrogens": 1, "silicons_with_under_four_anions": 0, "quench_ps": 13.8, "structure_from_learned_potential": {"lattice_angstrom": [[11.0, 0.0, 0.0], [-5.5, 9.526, 0.0], [0.0, 0.0, 27.994]], "sites_fractional": [["Mo", 0.1562, 0.6649, 0.0519], ["S", 0.8224, 0.3311, 0.997], ["S", 0.8217, 0.3319, 0.1074], ["Mo", 0.3213, 0.9976, 0.0513], ["S", 0.9897, 0.6643, 0.9962], ["S", 0.9896, 0.6658, 0.1072], ["Mo", 0.155, 0.1649, 0.0513], ["S", 0.822, 0.8325, 0.996], ["S", 0.8222, 0.8312, 0.1071], ["Mo", 0.3231, 0.4985, 0.0517], ["S", 0.9874, 0.1645, 0.9964], ["S", 0.989, 0.1644, 0.1076], ["Mo", 0.489, 0.8313, 0.0519], ["S", 0.1556, 0.4977, 0.9965], ["S", 0.1569, 0.4992, 0.1074], ["Mo", 0.4896, 0.332, 0.0515], ["S", 0.155, 0.9988, 0.9957], ["S", 0.1542, 0.9985, 0.1064], ["Mo", 0.6557, 0.6647, 0.0514], ["S", 0.3233, 0.3322, 0.9962], ["S", 0.3226, 0.3315, 0.107], ["Mo", 0.8218, 0.9981, 0.0521], ["S", 0.4892, 0.665, 0.996], ["S", 0.4902, 0.6649, 0.1072], ["Mo", 0.6549, 0.1641, 0.052], ["S", 0.3221, 0.8307, 0.9961], ["S", 0.322, 0.8321, 0.1073], ["Mo", 0.8222, 0.4986, 0.0519], ["S", 0.4892, 0.165, 0.9962], ["S", 0.4874, 0.1647, 0.1067], ["Mo", 0.9886, 0.8315, 0.0512], ["S", 0.6561, 0.4983, 0.996], ["S", 0.6556, 0.499, 0.1071], ["Mo", 0.9893, 0.3311, 0.0522], ["S", 0.6559, 0.9983, 0.9966], ["S", 0.6553, 0.9982, 0.1077], ["B", 0.8307, 0.3695, 0.7997], ["O", 0.5579, 0.1985, 0.2186], ["O", 0.4298, 0.6168, 0.4053], ["O", 0.1945, 0.1328, 0.419], ["O", 0.5625, 0.1349, 0.3074], ["B", 0.4377, 0.0768, 0.5761], ["B", 0.8325, 0.1469, 0.5396], ["O", 0.815, 0.0353, 0.6839], ["Si", 0.0447, 0.337, 0.7748], ["B", 0.6393, 0.1056, 0.7816], ["Si", 0.7669, 0.8889, 0.5633], ["O", 0.6498, 0.5668, 0.2809], ["O", 0.7886, 0.8236, 0.6115], ["Si", 0.6603, 0.4273, 0.744], ["O", 0.2372, 0.9804, 0.2047], ["O", 0.6458, 0.8145, 0.2493], ["O", 0.1952, 0.8628, 0.8156], ["B", 0.2512, 0.8799, 0.8609], ["O", 0.0726, 0.901, 0.5668], ["O", 0.2958, 0.0646, 0.2921], ["Si", 0.5479, 0.5829, 0.4251], ["O", 0.315, 0.0732, 0.5694], ["O", 0.6483, 0.5666, 0.7427], ["O", 0.1478, 0.9353, 0.6471], ["O", 0.6579, 0.0341, 0.2422], ["Si", 0.2716, 0.1107, 0.4646], ["O", 0.0008, 0.7062, 0.6177], ["O", 0.8792, 0.992, 0.7617], ["Si", 0.651, 0.1725, 0.2585], ["O", 0.3635, 0.9866, 0.3695], ["O", 0.6918, 0.1069, 0.5387], ["O", 0.6003, 0.6315, 0.8612], ["O", 0.2825, 0.2262, 0.7286], ["O", 0.8668, 0.8533, 0.6922], ["O", 0.4989, 0.5038, 0.4762], ["O", 0.545, 0.8393, 0.3668], ["B", 0.7137, 0.9554, 0.2586], ["O", 0.546, 0.1961, 0.5957], ["O", 0.4255, 0.6554, 0.8189], ["O", 0.5849, 0.838, 0.8691], ["B", 0.9354, 0.3819, 0.2465], ["O", 0.7884, 0.2459, 0.6534], ["O", 0.0207, 0.9877, 0.8252], ["Si", 0.786, 0.3915, 0.6513], ["Si", 0.9231, 0.9431, 0.3051], ["O", 0.9393, 0.514, 0.6678], ["B", 0.4295, 0.708, 0.3728], ["O", 0.1702, 0.082, 0.5101], ["O", 0.4271, 0.4251, 0.3141], ["Si", 0.0319, 0.6356, 0.2941], ["B", 0.206, 0.6801, 0.3691], ["O", 0.7387, 0.3365, 0.8877], ["O", 0.1994, 0.4702, 0.7693], ["B", 0.6798, 0.2111, 0.8665], ["Si", 0.833, 0.7769, 0.467], ["B", 0.0066, 0.6549, 0.6617], ["B", 0.8419, 0.1473, 0.4248], ["O", 0.8755, 0.0587, 0.5571], ["O", 0.5274, 0.2944, 0.769], ["Si", 0.4176, 0.1106, 0.3311], ["O", 0.6927, 0.4271, 0.4727], ["O", 0.7958, 0.4523, 0.7766], ["O", 0.5614, 0.4821, 0.3859], ["O", 0.632, 0.6827, 0.6721], ["B", 0.508, 0.7195, 0.2383], ["O", 0.0462, 0.2056, 0.8018], ["O", 0.4518, 0.584, 0.2538], ["B", 0.8332, 0.5219, 0.4768], ["B", 0.1648, 0.1008, 0.7167], ["B", 0.0731, 0.8478, 0.6104], ["O", 0.9716, 0.1598, 0.426], ["O", 0.5462, 0.3818, 0.5506], ["Si", 0.3653, 0.5318, 0.7787], ["B", 0.5799, 0.618, 0.7145], ["B", 0.4793, 0.3862, 0.3523], ["O", 0.8739, 0.6077, 0.293], ["O", 0.8177, 0.78, 0.3182], ["O", 0.4233, 0.7534, 0.2133], ["O", 0.6094, 0.8707, 0.5628], ["Si", 0.3694, 0.2643, 0.7779], ["Si", 0.5406, 0.3885, 0.4933], ["O", 0.8226, 0.2503, 0.4438], ["O", 0.3544, 0.8524, 0.8737], ["O", 0.6746, 0.3833, 0.691], ["Si", 0.0268, 0.0545, 0.4091], ["O", 0.4574, 0.9667, 0.5651], ["O", 0.9691, 0.3205, 0.2105], ["Si", 0.5157, 0.933, 0.8569], ["O", 0.4519, 0.2531, 0.3577], ["O", 0.1408, 0.7879, 0.2722], ["B", 0.1266, 0.882, 0.6928], ["Si", 0.3488, 0.9121, 0.4205], ["O", 0.8036, 0.3096, 0.2659], ["O", 0.6845, 0.1348, 0.7373], ["B", 0.9776, 0.0596, 0.7945], ["B", 0.7809, 0.6537, 0.2977], ["O", 0.032, 0.5131, 0.262], ["O", 0.9216, 0.4701, 0.4841], ["B", 0.9041, 0.9923, 0.7085], ["O", 0.0337, 0.954, 0.2645], ["O", 0.8844, 0.663, 0.4736], ["B", 0.5116, 0.5295, 0.2832], ["O", 0.1653, 0.9773, 0.7289], ["O", 0.0043, 0.0265, 0.3524], ["Si", 0.1669, 0.9923, 0.8321], ["Si", 0.815, 0.1732, 0.699], ["O", 0.8363, 0.015, 0.2835], ["O", 0.3823, 0.4051, 0.7998], ["O", 0.79, 0.8122, 0.5179], ["B", 0.5975, 0.9403, 0.4022], ["O", 0.0781, 0.6315, 0.3488], ["O", 0.452, 0.5967, 0.7296], ["O", 0.5067, 0.9447, 0.4351], ["B", 0.607, 0.3324, 0.5817], ["O", 0.2081, 0.9599, 0.8869], ["B", 0.5862, 0.98, 0.5558], ["O", 0.9566, 0.2903, 0.7261], ["O", 0.5405, 0.9841, 0.8008], ["O", 0.9235, 0.2763, 0.521], ["B", 0.8892, 0.333, 0.4832], ["O", 0.9571, 0.3883, 0.8096], ["O", 0.6983, 0.7216, 0.4316], ["O", 0.1535, 0.2746, 0.8996], ["O", 0.4279, 0.2398, 0.4711], ["O", 0.7107, 0.2244, 0.8159], ["O", 0.6019, 0.0835, 0.8858], ["O", 0.9553, 0.9115, 0.4399], ["O", 0.7373, 0.0312, 0.4022], ["O", 0.3099, 0.6682, 0.3463], ["O", 0.7364, 0.4225, 0.6006], ["O", 0.0513, 0.0996, 0.7001], ["O", 0.0755, 0.7414, 0.6996], ["O", 0.2367, 0.747, 0.4128], ["B", 0.1855, 0.0177, 0.5493], ["O", 0.2883, 0.9725, 0.46], ["O", 0.2972, 0.1422, 0.8171], ["B", 0.7636, 0.7892, 0.6591], ["B", 0.5367, 0.7057, 0.8496], ["Si", 0.1759, 0.9454, 0.2587], ["H", 0.0628, 0.381, 0.1989], ["H", 0.4694, 0.8526, 0.2067], ["H", 0.3332, 0.0569, 0.2032], ["H", 0.6029, 0.2429, 0.1891], ["H", 0.6796, 0.682, 0.8821], ["H", 0.194, 0.2167, 0.9065], ["H", 0.1222, 0.2531, 0.8668], ["H", 0.7347, 0.3358, 0.9222]]}, "structure_after_r2scan": {"lattice_angstrom": [[11.0, 0.0, 0.0], [-5.5, 9.526, 0.0], [0.0, 0.0, 27.994]], "sites_fractional": [["Mo", 0.1175, 0.6335, 0.0559], ["S", 0.7846, 0.3007, 0.0008], ["S", 0.7848, 0.2997, 0.1115], ["Mo", 0.2833, 0.9665, 0.0556], ["S", 0.9507, 0.6333, 0.0001], ["S", 0.9512, 0.6339, 0.1119], ["Mo", 0.1172, 0.1331, 0.0558], ["S", 0.7837, 0.7999, 0.9999], ["S", 0.7838, 0.8002, 0.1116], ["Mo", 0.2845, 0.4667, 0.0556], ["S", 0.9511, 0.1333, 0.9998], ["S", 0.9507, 0.133, 0.1117], ["Mo", 0.4502, 0.7998, 0.0557], ["S", 0.1181, 0.467, 0.9999], ["S", 0.1184, 0.4672, 0.1114], ["Mo", 0.451, 0.2998, 0.056], ["S", 0.1163, 0.9666, 0.0001], ["S", 0.1166, 0.9661, 0.1116], ["Mo", 0.6172, 0.6334, 0.0558], ["S", 0.2849, 0.2997, 0.0003], ["S", 0.284, 0.2999, 0.1117], ["Mo", 0.7842, 0.9669, 0.0557], ["S", 0.4507, 0.6334, 0.9998], ["S", 0.4506, 0.6334, 0.1115], ["Mo", 0.617, 0.133, 0.0555], ["S", 0.2833, 0.7997, 0.9999], ["S", 0.2838, 0.8005, 0.1116], ["Mo", 0.7844, 0.4674, 0.0562], ["S", 0.4503, 0.1333, 0.9996], ["S", 0.4511, 0.1325, 0.1109], ["Mo", 0.9504, 0.8, 0.0558], ["S", 0.6175, 0.4667, 0.0002], ["S", 0.6173, 0.4669, 0.1119], ["Mo", 0.952, 0.3001, 0.0558], ["S", 0.617, 0.9661, 1.0], ["S", 0.6173, 0.9669, 0.1113], ["B", 0.8398, 0.3712, 0.8025], ["O", 0.611, 0.2441, 0.2164], ["O", 0.4131, 0.6041, 0.4068], ["O", 0.1862, 0.1142, 0.4189], ["O", 0.6151, 0.1757, 0.3066], ["B", 0.4316, 0.066, 0.5757], ["B", 0.8209, 0.1316, 0.5344], ["O", 0.8313, 0.0456, 0.6835], ["Si", 0.0535, 0.3428, 0.7755], ["B", 0.6507, 0.1074, 0.786], ["Si", 0.7598, 0.8766, 0.5612], ["O", 0.673, 0.5808, 0.2617], ["O", 0.7849, 0.8201, 0.6108], ["Si", 0.6604, 0.4238, 0.7503], ["O", 0.2997, 0.0798, 0.2057], ["O", 0.6811, 0.8493, 0.2365], ["O", 0.2015, 0.8757, 0.8217], ["B", 0.2567, 0.892, 0.8673], ["O", 0.0665, 0.8856, 0.5703], ["O", 0.3368, 0.0327, 0.2953], ["Si", 0.5281, 0.5666, 0.427], ["O", 0.3089, 0.0613, 0.5677], ["O", 0.6589, 0.5681, 0.7454], ["O", 0.1559, 0.9285, 0.6493], ["O", 0.6981, 0.0713, 0.2385], ["Si", 0.264, 0.0982, 0.4655], ["O", 0.9861, 0.6994, 0.6248], ["O", 0.8911, 0.9945, 0.7611], ["Si", 0.7002, 0.2123, 0.2567], ["O", 0.4451, 0.09, 0.3802], ["O", 0.6804, 0.092, 0.5358], ["O", 0.5758, 0.6203, 0.8739], ["O", 0.2939, 0.2304, 0.7349], ["O", 0.8829, 0.8638, 0.6893], ["O", 0.4924, 0.5033, 0.4806], ["O", 0.5359, 0.8163, 0.3622], ["B", 0.7523, 0.9871, 0.2503], ["O", 0.5393, 0.1857, 0.5956], ["O", 0.4272, 0.6619, 0.8226], ["O", 0.5834, 0.8394, 0.8752], ["B", 0.9843, 0.402, 0.2407], ["O", 0.7856, 0.2469, 0.657], ["O", 0.0205, 0.9914, 0.8286], ["Si", 0.7687, 0.3844, 0.658], ["Si", 0.9525, 0.9563, 0.298], ["O", 0.9143, 0.5125, 0.6779], ["B", 0.4156, 0.689, 0.3709], ["O", 0.1526, 0.0503, 0.5089], ["O", 0.488, 0.5184, 0.3169], ["Si", 0.0669, 0.6718, 0.2664], ["B", 0.2212, 0.719, 0.3504], ["O", 0.7612, 0.3456, 0.8903], ["O", 0.2079, 0.4761, 0.7696], ["B", 0.6964, 0.2186, 0.8704], ["Si", 0.8179, 0.7593, 0.4646], ["B", 0.9918, 0.652, 0.6696], ["B", 0.8336, 0.1282, 0.4184], ["O", 0.8665, 0.0455, 0.5522], ["O", 0.5329, 0.3013, 0.7807], ["Si", 0.4652, 0.1493, 0.3267], ["O", 0.6751, 0.4095, 0.4791], ["O", 0.8015, 0.4517, 0.7797], ["O", 0.5241, 0.4449, 0.3921], ["O", 0.6438, 0.6908, 0.6764], ["B", 0.5389, 0.7604, 0.2302], ["O", 0.053, 0.2094, 0.8018], ["O", 0.4836, 0.6251, 0.2456], ["B", 0.8156, 0.5026, 0.4748], ["B", 0.1787, 0.1066, 0.7197], ["B", 0.0699, 0.8387, 0.6148], ["O", 0.9641, 0.1442, 0.4233], ["O", 0.5305, 0.3758, 0.556], ["Si", 0.3722, 0.5393, 0.7823], ["B", 0.5922, 0.6236, 0.7185], ["B", 0.4942, 0.4187, 0.3449], ["O", 0.906, 0.6355, 0.2595], ["O", 0.8456, 0.7885, 0.3001], ["O", 0.4504, 0.7997, 0.2112], ["O", 0.6019, 0.858, 0.5617], ["Si", 0.3733, 0.2699, 0.7856], ["Si", 0.5256, 0.3827, 0.4987], ["O", 0.8072, 0.2276, 0.4367], ["O", 0.363, 0.8697, 0.88], ["O", 0.6524, 0.3591, 0.6984], ["Si", 0.0194, 0.0376, 0.4077], ["O", 0.4507, 0.9548, 0.5658], ["O", 0.0181, 0.3148, 0.2172], ["Si", 0.5229, 0.9416, 0.8624], ["O", 0.466, 0.296, 0.3241], ["O", 0.1722, 0.8186, 0.2402], ["B", 0.1324, 0.8821, 0.696], ["Si", 0.3784, 0.951, 0.4135], ["O", 0.8555, 0.3455, 0.2627], ["O", 0.6959, 0.1318, 0.7416], ["B", 0.9841, 0.0632, 0.7954], ["B", 0.8098, 0.6707, 0.2739], ["O", 0.0766, 0.5434, 0.2421], ["O", 0.9044, 0.4498, 0.4754], ["B", 0.9198, 0.001, 0.7076], ["O", 0.0881, 0.9941, 0.2655], ["O", 0.8673, 0.6435, 0.4697], ["B", 0.5503, 0.5768, 0.2745], ["O", 0.1787, 0.9829, 0.7305], ["O", 0.0016, 0.0116, 0.3512], ["Si", 0.1666, 0.9999, 0.8399], ["Si", 0.8226, 0.1772, 0.7012], ["O", 0.8733, 0.0352, 0.2756], ["O", 0.385, 0.4124, 0.8056], ["O", 0.7779, 0.7939, 0.5164], ["B", 0.5956, 0.9212, 0.3958], ["O", 0.1074, 0.6874, 0.3226], ["O", 0.4656, 0.6039, 0.7345], ["O", 0.5098, 0.9311, 0.4296], ["B", 0.5921, 0.3247, 0.5861], ["O", 0.2057, 0.9643, 0.8941], ["B", 0.5775, 0.9666, 0.5547], ["O", 0.9649, 0.2972, 0.7269], ["O", 0.549, 0.9886, 0.8059], ["O", 0.9086, 0.2589, 0.514], ["B", 0.8727, 0.3125, 0.4757], ["O", 0.9679, 0.393, 0.8113], ["O", 0.6828, 0.7033, 0.4289], ["O", 0.1685, 0.2886, 0.8981], ["O", 0.407, 0.239, 0.4761], ["O", 0.7236, 0.2273, 0.8194], ["O", 0.6167, 0.0925, 0.8903], ["O", 0.9405, 0.8942, 0.4379], ["O", 0.7356, 0.0121, 0.3937], ["O", 0.2961, 0.6515, 0.3449], ["O", 0.7157, 0.4165, 0.6084], ["O", 0.0679, 0.108, 0.7013], ["O", 0.0702, 0.7413, 0.7057], ["O", 0.2569, 0.8167, 0.3858], ["B", 0.1766, 0.9986, 0.5497], ["O", 0.3054, 0.9765, 0.459], ["O", 0.2959, 0.1509, 0.8253], ["B", 0.7718, 0.7946, 0.6591], ["B", 0.5286, 0.7048, 0.8572], ["Si", 0.2248, 0.9825, 0.2518], ["H", 0.1121, 0.3649, 0.2046], ["H", 0.4994, 0.8977, 0.2026], ["H", 0.4014, 0.1338, 0.206], ["H", 0.6413, 0.3411, 0.21], ["H", 0.6469, 0.666, 0.8981], ["H", 0.2685, 0.3337, 0.8934], ["H", 0.13, 0.262, 0.8663], ["H", 0.7616, 0.3455, 0.9252]]}, "definitions": "The barrier for holes is the channel's valence edge less the insulator's, and that for electrons is the insulator's conduction edge less the channel's. By our own rule, the glass's valence edge passes over one filled level for every 20 anions, which in oxides usually puts it 0.2 to 0.7 eV under the highest, and with nitrogen can put it further. Its conduction edge passes over up to as many empty levels that are spread over fewer than ten atoms.", "notes_on_the_results": {"caveats": ["The barriers rest on the dipoles of the film's faces, which the potential and the assumed amount of hydrogen set, and the standard errors leave that out. The potential feels no long-range field, and nothing keeps a film unpolarised. So a stack's barriers are for the film's middle, between faces whose own can differ by up to 1 eV in the stacks that count. An insulator that is grown on a sheet may meet it quite differently, and its screening of the sheet's gap isn't included."]}, "run_times": ["r²SCAN and HSE06 on the channel in our DFT code, 2 runs (3 to 12 atoms): 8 to 30 s each on 16 vCPUs (AMD EPYC, Intel Xeon).", "melt, quench and vibrations of the glass with PET-MAD, 6 runs (127 atoms): 986 to 2,256 s each on 4 vCPUs (AMD EPYC, Intel Xeon).", "r²SCAN relaxation of the glass in our DFT code, 6 runs (127 atoms): 187 to 671 s each on 16 vCPUs (AMD EPYC).", "levels of the glass in our DFT code, once with HSE06 and twice with dielectric-dependent PBE0, 6 runs (127 atoms): 265 to 367 s each on 16 vCPUs (AMD EPYC, Intel Xeon).", "melt and quench of the film with PET-MAD, 16 runs (147 atoms): 2,147 to 4,354 s each on 4 vCPUs (AMD EPYC).", "relaxation of the sheet on the film with PET-MAD and D3, 16 runs (183 atoms): 515 to 844 s each on 4 vCPUs (AMD EPYC).", "r²SCAN+rVV10 relaxation of the stack in our DFT code, 16 runs (183 atoms): 61 to 147 s each on 16 vCPUs (AMD EPYC, Intel Xeon)."]}